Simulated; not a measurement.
{"formula": "YPd4Ge2", "space_group": "P4_2/mnm", "property": "optical response and colour of a metal", "method": {"name": "r²SCAN", "program": "dft", "known_error": "In our tests on 21 metals, its reflectance near 633 nm missed the measured one by 4 percentage points in the median, but by 19 to 28 in copper, TiN and AuAl₂, and in an earlier test by 38 in VN."}, "notes": ["The spectrum is that of independent particles, without local fields or spin–orbit coupling. The free electrons' damping isn't calculated, but taken as 0.1 eV. The transitions between bands are smeared by 0.1 eV, and their lifetimes, which would smooth peaks and dips, are left out.", "A reflectance is a flat surface's at normal incidence, and the colour is that of its mirror reflection in daylight. They and ε are means over polarisations. The film is free-standing and has that mean ε, and the sunlight is AM1.5G. The sphere is far smaller than the wavelength, and a value for a range is a mean over photon energy.", "The lowest plasmon is taken as the first energy at which ε₁ rises through zero with an ε₂ under 2, or under 5 if that zero is sharp. The strongest peak of energy loss can lie far higher. Over 8 eV ε₁ often grazes zero, so the plasmon can be many eV wide, and another zero could have counted. Its energy hasn't been tested against measurement."], "values": {"unscreened_plasma_energy_of_free_electrons_eV": 3.92, "least_unscreened_plasma_energy_over_polarisations_eV": 3.57, "polarisation_of_plasmon_and_onset": "along c", "lowest_plasmon_eV": 14.37, "interband_onset_eV": null, "reflectance_percent": {"450 nm": 53, "550 nm": 55, "633 nm": 59, "650 nm": 61}, "permittivity_at_633_nm": {"ε1": -7.8, "ε2": 14}, "interband_ε2": {"0.5 eV": 85, "0.75 eV": 60, "1 eV": 36, "1.25 eV": 31, "1.5 eV": 27, "2 eV": 14, "3 eV": 8.3, "5 eV": 6.1}, "plasmonic_quality_−ε1/ε2_at_633_nm": 0.54, "colour_CIELAB": {"L*": 79, "a*": 2, "b*": 3, "C*": 3}, "sunlight_absorbed_by_an_opaque_piece_percent": 37, "daylight_through_a_10_nm_film_percent": 32, "width_of_hyperbolic_range_eV": 0.0, "absorption_of_a_small_sphere_in_water_um2_per_um3": {"400 to 700 nm": 22, "700 to 1350 nm": 4.9}, "mean_interband_ε2_from_800_to_2500_nm": 44}, "structure": {"cell": {"a": 7.875, "c": 3.843}, "sites": [["Y", "2a", 0, 0, 0], ["Pd", "8i", 0.1732, 0.5776, 0], ["Ge", "4f", 0.2768, 0.2768, 0]], "relaxed_in": "r²SCAN", "starting_structure": "a calculated one from the Alexandria database"}, "ground_state": {"method": "r²SCAN", "program": "dft", "energy_above_hull_meV_per_atom": 20, "magnetic_order": "none"}, "notes_on_the_results": {"notes": ["The free electrons' plasma energy is 3.92 eV (3.6 across c and 4.5 along c). The plasmon is given for light polarised along c, where the crystal conducts best. That polarisation's ε₁ first rises through zero at 4.45 eV, but with an ε₂ of 5.6 that is too damped to count as a plasmon. The lowest zero that is sharp, or has little loss, is the plasmon at 14.37 eV.", "For light polarised along c, the ε₂ of the transitions between bands is already over 1 at 0.3 eV, the lowest energy that is looked at, so no onset is given. A clear window, in which it stays under 1 just above the plasmon, is looked for only where the plasmon lies under 5 eV.", "At 633 nm, by axis, ε is −3.9 + 12i across c and −15 + 19i along c. Depending on the polarisation, it reflects 53% across c and 71% along c, a contrast of 18 points.", "The absorption of a small sphere of it in water has no strong, clear peak between 0.5 and 5 eV, but rises to 64 μm² per μm³ by 5 eV. The sphere's plasmon needs ε₁ near −3.5 and a small ε₂.", "From 7.30 eV to 7.89 eV, ε₁ is negative for one polarisation and positive for another, and that is the widest of several such stretches. But to count as hyperbolic it has to be larger in size than ε₂ in both, and no such range is 0.05 eV wide. Within that stretch it comes nearest at 7.57 eV, where ε is 0.57 + 4.5i across c and −0.51 + 4.1i along c."]}, "run_times": {"this_property": ["r²SCAN single point with independent-particle optics (14 atoms, 252 k-points, 63-point k-mesh for the optics, 235 bands, k·p interpolation between the k-points): 2.6 min on 4 vCPUs (AMD EPYC)."]}}